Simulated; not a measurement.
{"material": "amorphous SiO₂/largely crystalline HfO₂ with an oxide layer of 75% Al and 25% Zr", "family": "dipole layers between amorphous silica and largely crystalline hafnia", "design": {"dopant": "Al", "codopant": "Zr", "share": 25}, "added_cations_1e14_per_cm2": {"Al": 5.44, "Zr": 1.81}, "method": "Learned potentials made this structure. NEP89 quenched the two films, and PET-MAD relaxed them, and then, with every mass set to 25 u, melted the middle of the stack at 5000 K, held it at 3200 K for 4.5 ps, cooled it to 1400 K in 9 ps and then to 100 K, and relaxed it. r²SCAN at 500 eV (PAW, Γ point, dipole correction) then relaxed it for up to 12 steps, towards 0.12 eV/Å. Atoms tagged 0 stayed where the potentials put them, and those tagged 2 moved as one body. The undoped stacks' and crystalline oxides' values were calculated beforehand in the DFT code, with the same PAW files. A threshold shift is the vacuum step of a blank, which is the same stack with a layer of HfO₂, less this stack's.", "check_against_measurements": "This method missed its check: for six elements, differences between mean shifts were 0.32 V off, where 0.25 was allowed and predicting no change gives 0.44. That supports a large change's direction, and not its size. The other quantities are unchecked. Measured with Al alone, in other stacks: +40 mV for each 10¹⁴/cm² (Suarez-Segovia et al., IEEE Electron Device Letters), and +0.12 V for 0.56 nm of its oxide (Zheng et al., IEEE Transactions on Electron Devices, 2022). No measured shift was compared for Zr.", "limits": "There is no silicon channel, gate metal or fixed charge, and the layer was put at the interface by hand. The potentials have no explicit long-range electrostatics. PET-MAD's energies favour large dipoles more than r²SCAN's do, so it probably exaggerates differences between layers. The slab's free faces can set its gap. The melt's height is fixed by an assumed volume for each oxide, which the added thickness mostly repeats.", "note": "This is one small glass. Its step scatters from glass to glass by 0.6 to 1.2 V, depending on the layer, so only the mean of many is a prediction. A state's shares are as the DFT code divides it among the atoms, and another division would give other shares.", "zero_of_the_shifts": "The blank only adds HfO₂ to HfO₂, which should shift nothing, yet its vacuum step lies 0.26 ± 0.05 V from that of the stack with no layer, for an unknown cause. So the zero of these shifts is unsure by about that much, and those from the blank were mostly more negative than the measured ones.", "threshold_shift_of_all_cells_V": {"mean": 0.137, "standard_error": 0.077, "cells": 126, "mean_from_the_stack_with_no_layer": 0.397}, "r2SCAN": {"vacuum_step_hafnia_less_silica_eV": -1.873, "slab_gap_eV": 4.525, "highest_filled_state_shares": {"O": 0.95, "Si": 0.0, "Hf": 0.05, "Al": 0.0, "Zr": 0.0}, "lowest_empty_state_shares": {"O": 0.36, "Si": 0.0, "Hf": 0.41, "Al": 0.0, "Zr": 0.22}, "threshold_shift_V": 0.578, "largest_force_left_eV_per_angstrom": 0.064, "dopants": {"Al": {"effective_coordination_number": 4.46, "oxygen_bond_angstrom": 1.825, "share_of_its_oxygens_on_Si": 0.33, "share_of_its_oxygens_on_Hf": 0.67}, "Zr": {"effective_coordination_number": 5.3, "oxygen_bond_angstrom": 2.093, "share_of_its_oxygens_on_Si": 0.25, "share_of_its_oxygens_on_Hf": 0.58}}, "Si_O_Si_bridges": 42, "oxygens_on_one_Si": 12, "O_O_bonds": 0}, "structure_from_the_learned_potentials": {"cell_angstrom": [10.5, 10.5, 29.0], "elements": "O O Si O O O O Si O O O Si O O O Si O Si Si O O O O O O O Si O Si Si O O O Si O O Si O Si O Si O O O O Si O O Si O Si O O O O Si O O Si O O Si Si O O Si Si O Si Si O O O O Hf O O O O O O O O O Hf Hf O Hf Hf O O Hf O Hf O O O Hf O Hf Hf O O O O O O Hf Hf O O O Hf Hf O O Hf O Hf O O Hf O O O Hf O O O O Hf Hf O Hf O O O Hf O O O O Hf Hf Al Al Al O Zr Al O Al Al O O O O O O O O O O Zr O", "tags": "100010011000011001001011001001101010111110011001111100111000010011110011221211122212221211122112112121212221221112121211222212211112221121112121111111111111111111111", "positions_angstrom": [[6.499, 9.366, 10.035], [10.329, 9.98, 5.678], [3.38, 1.358, 6.382], [6.757, 5.049, 8.575], [0.663, 9.327, 10.218], [6.169, 8.656, 5.878], [4.841, 9.188, 8.061], [2.025, 10.292, 13.526], [4.581, 4.204, 14.152], [3.032, 5.545, 5.453], [8.821, 7.913, 5.754], [7.364, 7.682, 6.422], [7.902, 3.769, 6.606], [8.344, 7.499, 10.353], [2.901, 2.51, 10.588], [0.332, 0.782, 6.497], [10.494, 8.426, 7.787], [4.001, 2.122, 9.45], [10.331, 9.633, 8.876], [9.469, 2.91, 8.603], [9.026, 4.522, 10.598], [4.723, 3.605, 9.203], [4.64, 6.123, 9.885], [4.701, 0.717, 9.976], [10.488, 4.592, 6.898], [1.016, 7.548, 5.488], [10.158, 3.632, 9.901], [3.54, 8.05, 6.116], [9.413, 3.357, 7.042], [3.724, 7.035, 10.896], [8.249, 3.546, 12.86], [0.295, 0.471, 8.1], [0.34, 2.658, 11.011], [10.304, 8.426, 6.156], [2.134, 7.164, 10.574], [1.853, 0.997, 6.061], [1.152, 8.22, 11.315], [3.769, 6.295, 12.336], [1.781, 2.468, 11.757], [5.888, 8.293, 16.611], [8.857, 3.382, 14.34], [9.912, 2.078, 6.174], [6.963, 6.157, 6.118], [6.443, 4.554, 11.12], [0.844, 4.617, 9.367], [3.625, 4.202, 6.22], [1.872, 6.428, 7.619], [1.843, 8.983, 12.565], [7.745, 8.624, 9.387], [4.176, 8.603, 10.64], [5.634, 4.842, 9.734], [4.5, 6.485, 15.371], [3.558, 1.579, 7.988], [3.666, 2.724, 5.53], [8.599, 10.471, 15.122], [4.97, 9.625, 9.649], [1.844, 1.094, 12.561], [4.324, 0.111, 5.914], [2.386, 6.914, 6.135], [5.187, 4.408, 6.587], [7.48, 7.823, 8.021], [8.826, 7.496, 11.896], [4.714, 9.126, 6.459], [2.556, 3.998, 7.443], [10.435, 7.33, 11.895], [7.931, 4.696, 11.763], [5.312, 5.021, 15.319], [1.968, 3.688, 12.916], [6.7, 4.818, 6.964], [1.29, 4.928, 7.855], [8.147, 6.134, 12.49], [8.781, 9.842, 9.193], [6.404, 5.66, 23.482], [1.154, 8.414, 21.722], [2.756, 3.298, 17.614], [1.146, 5.686, 21.53], [0.841, 4.023, 18.127], [8.219, 9.57, 18.068], [8.59, 4.575, 17.692], [4.658, 8.416, 21.71], [4.657, 0.44, 21.525], [6.405, 0.41, 23.478], [6.802, 5.698, 15.052], [2.902, 5.661, 23.476], [9.907, 9.534, 22.019], [8.153, 1.697, 23.115], [2.956, 4.706, 19.916], [8.153, 6.946, 23.112], [1.077, 0.503, 19.426], [4.563, 2.375, 17.915], [10.021, 1.813, 19.588], [4.654, 1.698, 23.109], [4.653, 3.164, 21.72], [4.687, 0.918, 19.303], [6.548, 6.92, 19.716], [9.904, 8.098, 23.547], [0.448, 10.229, 17.575], [8.305, 0.619, 19.324], [6.402, 8.101, 23.534], [4.776, 5.648, 19.433], [4.654, 6.95, 23.104], [2.012, 5.418, 14.724], [6.402, 2.851, 23.543], [6.394, 4.473, 19.818], [1.15, 3.161, 21.719], [9.901, 5.656, 23.482], [8.16, 8.41, 21.722], [9.962, 8.344, 18.156], [9.899, 4.28, 22.012], [9.901, 2.849, 23.54], [6.372, 9.907, 19.919], [9.787, 4.423, 19.94], [8.158, 5.716, 19.386], [2.901, 4.282, 22.012], [9.988, 9.635, 19.902], [2.908, 8.1, 23.533], [2.341, 6.71, 16.31], [9.908, 0.408, 23.491], [10.134, 0.769, 15.841], [1.699, 7.453, 18.478], [2.902, 2.85, 23.539], [2.907, 9.533, 22.008], [8.16, 0.435, 21.534], [4.655, 5.686, 21.526], [9.939, 6.886, 19.551], [1.152, 1.697, 23.111], [2.909, 0.409, 23.476], [1.88, 2.865, 15.924], [5.824, 0.99, 15.985], [6.65, 1.691, 18.936], [6.591, 2.493, 16.961], [6.404, 4.282, 22.014], [8.151, 3.157, 21.719], [1.151, 6.948, 23.111], [2.539, 1.811, 19.084], [6.072, 8.968, 14.26], [8.152, 5.685, 21.53], [1.105, 5.643, 19.391], [4.573, 9.986, 17.964], [2.765, 9.736, 19.782], [1.15, 0.439, 21.53], [8.181, 7.126, 17.783], [6.411, 9.533, 22.008], [6.423, 8.468, 18.473], [3.184, 8.663, 18.367], [1.056, 3.796, 14.633], [7.872, 9.202, 14.21], [5.519, 4.258, 16.724], [8.824, 6.061, 16.047], [6.231, 7.405, 15.144], [8.417, 8.846, 12.627], [3.227, 5.041, 13.409], [9.714, 3.266, 18.452], [0.129, 6.969, 16.534], [3.103, 5.334, 17.541], [3.465, 10.284, 14.248], [0.899, 10.337, 14.685], [8.849, 1.892, 17.473], [7.69, 3.082, 15.357], [4.417, 7.503, 18.833], [9.829, 4.698, 14.781], [8.144, 7.7, 15.139], [10.183, 2.392, 14.472], [4.759, 9.868, 15.683], [3.041, 8.555, 16.538]]}, "structure_after_r2SCAN": {"cell_angstrom": [10.5, 10.5, 29.0], "elements": "O O Si O O O O Si O O O Si O O O Si O Si Si O O O O O O O Si O Si Si O O O Si O O Si O Si O Si O O O O Si O O Si O Si O O O O Si O O Si O O Si Si O O Si Si O Si Si O O O O Hf O O O O O O O O O Hf Hf O Hf Hf O O Hf O Hf O O O Hf O Hf Hf O O O O O O Hf Hf O O O Hf Hf O O Hf O Hf O O Hf O O O Hf O O O O Hf Hf O Hf O O O Hf O O O O Hf Hf Al Al Al O Zr Al O Al Al O O O O O O O O O O Zr O", "tags": "100010011000011001001011001001101010111110011001111100111000010011110011221211122212221211122112112121212221221112121211222212211112221121112121111111111111111111111", "positions_angstrom": [[6.494, 9.311, 10.049], [10.329, 9.98, 5.678], [3.38, 1.358, 6.382], [6.757, 5.049, 8.575], [0.657, 9.311, 10.218], [6.169, 8.656, 5.878], [4.841, 9.188, 8.061], [1.954, 10.334, 13.392], [4.356, 4.197, 14.398], [3.032, 5.545, 5.453], [8.821, 7.913, 5.754], [7.364, 7.682, 6.422], [7.902, 3.769, 6.606], [8.42, 7.464, 10.276], [2.862, 2.506, 10.52], [0.332, 0.782, 6.497], [10.494, 8.426, 7.787], [4.009, 2.116, 9.436], [10.331, 9.633, 8.876], [9.469, 2.91, 8.603], [8.974, 4.609, 10.518], [4.723, 3.605, 9.203], [4.593, 6.148, 9.772], [4.713, 0.712, 9.972], [10.488, 4.592, 6.898], [1.016, 7.548, 5.488], [10.115, 3.692, 9.872], [3.54, 8.05, 6.116], [9.413, 3.357, 7.042], [3.71, 7.011, 10.844], [8.133, 3.551, 12.706], [0.295, 0.471, 8.1], [0.26, 2.705, 10.975], [10.304, 8.426, 6.156], [2.117, 7.133, 10.554], [1.853, 0.997, 6.061], [1.16, 8.202, 11.298], [3.795, 6.2, 12.255], [1.715, 2.47, 11.65], [5.781, 8.424, 16.311], [8.714, 3.433, 14.19], [9.912, 2.078, 6.174], [6.963, 6.157, 6.118], [6.367, 4.663, 11.1], [0.831, 4.65, 9.367], [3.625, 4.202, 6.22], [1.872, 6.428, 7.619], [1.913, 8.952, 12.525], [7.758, 8.617, 9.379], [4.158, 8.585, 10.626], [5.595, 4.874, 9.687], [4.287, 6.65, 15.162], [3.558, 1.579, 7.988], [3.666, 2.724, 5.53], [8.455, 10.561, 14.882], [4.973, 9.611, 9.648], [1.69, 1.057, 12.37], [4.324, 0.111, 5.914], [2.386, 6.914, 6.135], [5.187, 4.408, 6.587], [7.48, 7.823, 8.021], [8.847, 7.512, 11.828], [4.714, 9.126, 6.459], [2.556, 3.998, 7.443], [10.45, 7.334, 11.934], [7.875, 4.767, 11.674], [5.114, 5.231, 15.363], [1.936, 3.657, 12.818], [6.7, 4.818, 6.964], [1.29, 4.928, 7.855], [8.131, 6.175, 12.453], [8.778, 9.85, 9.192], [6.316, 5.648, 23.151], [1.065, 8.402, 21.39], [2.602, 3.33, 17.334], [1.057, 5.675, 21.199], [0.7, 4.02, 17.822], [8.115, 9.583, 17.758], [8.461, 4.57, 17.418], [4.569, 8.404, 21.378], [4.568, 0.429, 21.193], [6.316, 0.398, 23.146], [6.576, 5.816, 14.873], [2.813, 5.65, 23.144], [9.818, 9.522, 21.688], [8.064, 1.685, 22.783], [2.873, 4.677, 19.55], [8.064, 6.934, 22.78], [0.977, 0.506, 19.118], [4.49, 2.575, 17.674], [9.934, 1.813, 19.277], [4.565, 1.687, 22.777], [4.564, 3.153, 21.388], [4.566, 0.996, 19.022], [6.41, 6.882, 19.392], [9.815, 8.087, 23.215], [0.319, 10.256, 17.293], [8.192, 0.612, 19.024], [6.313, 8.089, 23.202], [4.725, 5.575, 18.954], [4.565, 6.939, 22.772], [1.833, 5.458, 14.518], [6.313, 2.839, 23.212], [6.345, 4.432, 19.516], [1.061, 3.15, 21.387], [9.812, 5.645, 23.151], [8.071, 8.399, 21.39], [9.84, 8.358, 17.85], [9.81, 4.269, 21.68], [9.812, 2.837, 23.208], [6.294, 9.891, 19.599], [9.694, 4.43, 19.631], [8.051, 5.721, 19.086], [2.812, 4.27, 21.68], [9.888, 9.639, 19.59], [2.819, 8.089, 23.201], [2.165, 6.847, 16.028], [9.819, 0.397, 23.159], [10.016, 0.791, 15.602], [1.586, 7.486, 18.14], [2.813, 2.838, 23.207], [2.818, 9.522, 21.676], [8.071, 0.423, 21.202], [4.566, 5.674, 21.195], [9.845, 6.882, 19.215], [1.064, 1.686, 22.779], [2.82, 0.398, 23.144], [1.708, 2.813, 15.684], [5.811, 1.15, 15.869], [6.523, 1.719, 18.738], [6.506, 2.685, 16.863], [6.315, 4.27, 21.682], [8.062, 3.146, 21.388], [1.062, 6.936, 22.779], [2.468, 1.792, 18.76], [5.941, 9.108, 13.964], [8.063, 5.673, 21.198], [1.024, 5.651, 19.061], [4.453, 10.074, 17.693], [2.654, 9.727, 19.476], [1.061, 0.427, 21.198], [8.038, 7.145, 17.49], [6.322, 9.522, 21.677], [6.311, 8.453, 18.18], [3.099, 8.699, 18.058], [0.916, 3.83, 14.444], [7.742, 9.308, 13.951], [5.467, 4.751, 16.9], [8.638, 6.132, 15.753], [6.072, 7.54, 14.835], [8.406, 8.913, 12.432], [3.153, 5.016, 13.362], [9.591, 3.279, 18.182], [-0.055, 7.071, 16.212], [2.858, 5.37, 17.193], [3.373, 10.543, 14.12], [0.77, 10.323, 14.487], [8.658, 1.931, 17.237], [7.514, 3.294, 15.206], [4.312, 7.484, 18.452], [9.712, 4.74, 14.58], [7.973, 7.784, 14.854], [10.015, 2.426, 14.301], [4.713, 10.058, 15.472], [2.909, 8.685, 16.253]]}, "run_times": ["melt and quench of 2 cells with the learned potential PET-MAD, 64 runs (165 atoms): 2,112 to 6,407 s each on 4 vCPUs (AMD EPYC, Intel Xeon).", "r²SCAN relaxation, 128 runs (165 atoms): 99 to 1,020 s each on 16 vCPUs (AMD EPYC, Intel Xeon).", "HSE06 single point, 3 runs (165 atoms): 383 to 416 s each on 16 vCPUs (AMD EPYC)."]}